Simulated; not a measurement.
{"step": "SiCl4* → SiCl3* + Cl*", "covered_by": "F*, 18 in the cell, or 14.5 a nm²", "face": "tetragonal MoSi₂(112)", "about": "Part of a network of reactions for the thermal atomic layer deposition of MoSi2 on itself. The slab was cut from the crystal at rev-vdW-DF2's lattice (a = 3.215, c = 7.867 Å), and is 8.3 Å thick, with its lowest 57% of atoms held and Si outermost. In rev-vdW-DF2 it had the lowest surface energy of 19 endings of 9 low-index faces that aren't polar, each in its smallest cell, at chemical potentials midway between those of the film's equilibria with its two neighbouring solids. In rev-vdW-DF2's tests of this slab with Cl, CO and an adatom, a finer k-mesh than the energies' moved an energy of adsorption by up to 0.02 eV (1.8%), a wider cell (where the site was the same) by 0.03 eV (2.3%), and more held layers by 0.09 eV (7.4%), where the percentages are of those energies' mean size. Its outer atoms shift off their symmetric places, in patterns that lie within 0.02 eV a cell of one another. The film is taken to be this form of the crystal, though it may grow in another, or be amorphous.", "method": "Plane-wave PAW DFT in our DFT code. rev-vdW-DF2 made the structures and vibrations, from starts that learned potentials proposed, and r²SCAN+rVV10, optB88-vdW and RPBE are single points on those structures. optB88-vdW is close kin to rev-vdW-DF2, so their agreement shows little. RPBE has no dispersion, so it binds large fragments too weakly, to the slab and to each other. A star marks what is adsorbed. Energies are electronic, with no zero-point energy unless they say so. PET-MAD ran with D3 dispersion. The slab is Mo24Si60, with its lowest 48 atoms held, in a cell of 1.24 nm² by 27.5 Å, with a dipole correction. Its k-mesh is 2×2 shifted for structures and 3×3 for energies, which are extrapolated from a Gaussian smearing of 0.2 eV. Each energy had a search for lower electronic states. rev-vdW-DF2's also tested for a magnet, and the other methods have spin only where it found one. In a bond or a structure the slab's atoms are marked (s) and the layer's (l), and z is from the slab's highest atom under the layer alone. Atoms count as bonded within 1.22 times the sum of their covalent radii plus 0.1 Å, and hollows of different stacking aren't told apart. Wavenumbers are with the slab held still, so by the reduced mass the stretch of a bond to one of its atoms is too low, by up to about half where that atom is much the lighter. The layer is held still too, so the stretch of a heavy atom's bond to one of its light atoms can be several times too low. The layer's copies are spectators, and whatever the equation names is added to them. Every structure has that same count, which stay whole on the slab but are arranged anew, and its energy is taken against the layer alone, as its own search arranged it, which needn't be the lowest way. What is added can squeeze the spectators into the rest of a small cell, which can cost more than on a wide face at this coverage. Only a metal atom that is added, bare or in a complex, may bond to spectators, and not if one of its ligands is their like. Any other bond to one counts as another species, and so as another step. Whether such a layer would form, or last at a process's temperature, isn't tested here. Each reactant and product is at its lowest found, in a cell of its own with the whole layer. But SiCl4* was sought by landing the free molecule, so a lower form may lie behind a barrier. A path may pass through such a form, and the values still count from the given one.", "the_layer_alone_in_rev-vdW-DF2": {"copies_by_their_bonds": {"F to 1 Si": 13, "F to 1 Mo and 1 Si": 3, "F to 2 Si": 2}, "it_rebuilds_the_face": "It moves atoms of the slab by up to about 1.5 Å."}, "search": "The learned potential PET-MAD began 36 scans and 80 guesses with the bonds half made, tried tops in 144 further arrangements of the spectators, and refined the lowest. DFT tried 1 of its lowest paths, and a lower one may exist. Moves between sites, of the spectators too, are taken to be faster than the step.", "known_errors": ["Against 15 barriers of small molecules on Ru, Rh, Ir and NiAl, derived from measurements (three are those of functionals that match molecular beams, one of them RPBE), the mean absolute error was 0.41 eV (46% of the mean size) in rev-vdW-DF2, 0.50 (55%) in r²SCAN+rVV10, 0.35 (39%) in optB88-vdW and 0.16 (18%) in RPBE. On average rev-vdW-DF2 put the 7 from the gas 0.56 eV (77%) too low, the 5 splittings on the surface 0.29 eV (31%) too low and the 3 recombinations 0.28 eV (22%) too high. In rev-vdW-DF2, 29 differences between them of over 0.2 eV (0.87 on average) were 58% off, and 86% had the right sign. So rev-vdW-DF2 missed our pass mark (0.2 eV and 25%, with differences under 50% off and 85% right in sign). RPBE met it. Trends between faces are barely tested. No measured case had a halogen, a precursor or a large ligand, or was on Mo or a silicide.", "That check is of clean faces. Among spectators only two values were checked, water's binding among O on Ru and CO's barrier to burning among O on Rh (with 0.44 of a layer, against the measured 0.5), and the mean absolute error was 0.18 eV (20% of the mean size) in rev-vdW-DF2, 0.33 (37%) in r²SCAN+rVV10, 0.18 (21%) in optB88-vdW and 0.27 (30%) in RPBE. These are too few for a pass.", "A lower arrangement may exist. A fragment that is no step's reactant has seldom had such a start.", "Of 161 random states and tops on covered faces, a search twice as long from another seed found one lower by over 0.1 eV for 29 (18%), by 1.12 eV at most, and only a higher one for 25. It found one for 1 of the 2 that had none.", "In 14 random cases with no spin in the narrower cells, VASP's r²SCAN+rVV10 gave the saddles' heights over their two ends within 0.008 eV of this program's on average (1.0% of their mean size), and 0.04 eV at worst."], "outcome": "The top is a saddle that was converged on DFT's forces, with a negative curvature along its mode. DFT relaxations from its two sides gave the structures before and after it. Those could stop at 0.05 eV/Å, so either may be a shelf and no true minimum. The saddle's mode hardly changes the reacting Cl–Si distance, so it's mainly another motion, such as a turn, a slide or an approach to the slab.", "top_above_the_reactants_eV": {"covered": {"rev-vdW-DF2": 3.19, "r²SCAN+rVV10": 3.41, "optB88-vdW": 3.01, "RPBE": 3.96, "range": "0.95 eV, 28% of their mean size (0.40 eV without RPBE)"}, "clean": {"r²SCAN+rVV10": 0.95, "optB88-vdW": 0.87, "RPBE": 1.13}}, "top_above_the_free_molecule_eV": {"covered": {"rev-vdW-DF2": 2.8, "r²SCAN+rVV10": 2.86, "optB88-vdW": 2.48, "RPBE": 4.41, "range": "1.93 eV, 62% of their mean size (0.38 eV without RPBE)", "signs": "agree"}, "clean": {"r²SCAN+rVV10": 0.53, "optB88-vdW": 0.36, "RPBE": 1.36}}, "rise_of_the_top_from_the_clean_face_eV": {"r²SCAN+rVV10": 2.33, "optB88-vdW": 2.12, "RPBE": 3.05, "signs": "agree"}, "rates": {"about": "By transition-state theory, at kT/h over the highest in free energy of the top and the two sides, with no tunnelling, diffusion or count of equivalent paths. Where two fragments meet, a constant is per site, and is to be multiplied by both coverages. The adsorbate's atoms vibrate harmonically on a rigid slab, with imaginary modes and those under 50 cm⁻¹ raised to that, which understates the entropy of what is loosely bound. They leave out the layer's own vibrations and the entropy of its arrangements. The products apart have no energy here, so no rise to them is counted.", "°C": [200, 300, 400], "forward": {"rev-vdW-DF2_zero_point_change_to_the_top_eV": -0.01, "rev-vdW-DF2_prefactor_over_the_top_at_300_°C_per_s": "2.3e+11", "log10_rate_constant_per_s": {"rev-vdW-DF2": [-22.6, -16.7, -12.5], "r²SCAN+rVV10": [-24.9, -18.6, -14.1], "optB88-vdW": [-20.6, -15.0, -11.1], "RPBE": [-30.8, -23.4, -18.3], "range": [10.2, 8.4, 7.2], "range_without_RPBE": [4.3, 3.6, 3.0]}}, "from_the_gas": {"about": "Of an ideal gas that is trapped at every collision, and then either leaves or takes this step, on 15 sites a nm². It assumes a free way to where the path begins, which may be a ready hole in the layer, so the real chance may be orders of magnitude lower.", "collisions_per_site_and_s_at_10_Pa": [6200.0, 5600.0, 5200.0], "log10_chance_per_collision_if_the_way_in_is_free": {"rev-vdW-DF2": [-34.7, -29.3, -25.5], "r²SCAN+rVV10": [-35.4, -29.9, -26.0], "optB88-vdW": [-31.3, -26.5, -23.1], "RPBE": [-51.9, -43.5, -37.6], "range": [20.6, 17.0, 14.5], "range_without_RPBE": [4.1, 3.4, 2.9]}}}, "in_rev-vdW-DF2": {"apart": {"SiCl4*": "it lies clear of the slab", "Cl*": "Cl to 1 Si"}, "along_the_path": {"before": {"eV_against_the_top_on_the_structures_mesh": -3.2, "parting_Cl1–Si2_Å": 2.06, "bonded": "it lies clear of the slab"}, "top": {"eV_against_the_top_on_the_structures_mesh": 0.0, "parting_Cl1–Si2_Å": 2.92, "bonded": "Cl to 1 Si; Si to 1 Si"}, "after": {"eV_against_the_top_on_the_structures_mesh": -0.24, "parting_Cl1–Si2_Å": 3.14, "bonded": "Cl to 1 Si; Si to 1 Si"}}, "at_the_top": {"bonds_to_the_slab_Å": {"Cl1–Si(s)": [2.1], "Si2–Si(s)": [2.92]}, "own_bonds_Å": {"Si2–Cl3": 2.04, "Si2–Cl4": 2.03, "Si2–Cl5": 2.05}, "bader_charge_e": -0.35, "bader_charges_e": {"Cl1": -0.66, "Si2": 2.29, "Cl3": -0.66, "Cl4": -0.65, "Cl5": -0.66}, "work_function_eV": {"the_layer_alone": 6.87, "with_it": 6.36}, "wavenumbers_cm-1": "48 49 67 78 100 104 149 164 187 218 221 328 427 570 578", "to_the_nearest_spectators_Å": ["Cl1–F(l) 2.66", "Cl1–F(l) 2.75", "Si2–F(l) 2.78"], "structure_Å": "Cl1 0.00 0.00 1.35; Si2 2.45 0.90 2.67; Cl3 1.13 2.13 3.60; Cl4 4.31 1.52 3.22; Cl5 2.29 -1.04 3.30; Si(s) 1.38 0.75 -0.05; F(l) -2.05 0.61 -0.24; F(l) -1.19 -2.00 -0.10; F(l) 4.13 -0.50 0.95"}}, "notes": ["In RPBE the reactant lies above the free molecule at this structure, so barriers and rates from that state mean little there."], "doubts": ["Some of these results are doubtful; see the notes after them."], "notes_on_the_results": {"doubts": ["SiCl4*, with the layer, moves an atom of the slab by about 1.29 Å, so it doesn't simply lie on the face as that was cut.", "Cl*, with the layer, moves an atom of the slab by about 1.48 Å, so it doesn't simply lie on the face as that was cut.", "On a rigid slab the saddle has no imaginary mode, so its lowest one is left out of the rates.", "The top, with the layer, moves an atom of the slab by about 1.3 Å, so it doesn't simply lie on the face as that was cut."]}, "run_times": ["a search for a fragment's layers with the learned potential PET-MAD (113 atoms): 2,383 s on 16 vCPUs (AMD EPYC).", "anneals by molecular dynamics, and relaxations with a learned potential, and not DFT (102 atoms): 85 s on one shared H100.", "relaxations with a learned potential, and not DFT (102 atoms): 3 s on one shared H100.", "rev-vdW-DF2 relaxation of a slab in our DFT code, 5 runs (102 atoms): 80 to 124 s each on 16 vCPUs (AMD EPYC, Intel Xeon).", "rev-vdW-DF2 single point on a slab in our DFT code, with a search for lower electronic states, 4 runs (102 to 107 atoms): 32 to 249 s each on 16 vCPUs (AMD EPYC, Intel Xeon).", "a search for a fragment's poses with the learned potential PET-MAD (89 atoms): 481 s on 16 vCPUs (AMD EPYC).", "a search for a step's saddles with the learned potential PET-MAD, 2 runs (89 to 107 atoms): 1,391 to 3,458 s each on 16 vCPUs (AMD EPYC, Intel Xeon).", "a search for a fragment's poses among spectators with the learned potential PET-MAD (107 atoms): 1,369 s on 16 vCPUs (Intel Xeon).", "rev-vdW-DF2 search for a saddle and its ends in our DFT code, with the learned potential PET-MAD choosing the steps (107 atoms): 616 s on 16 vCPUs (AMD EPYC).", "r²SCAN+rVV10 single point on a slab in our DFT code, with a search for lower electronic states, 2 runs (102 to 107 atoms): 137 to 151 s each on 16 vCPUs (AMD EPYC).", "optB88-vdW single point on a slab in our DFT code, with a search for lower electronic states, 2 runs (102 to 107 atoms): 45 to 64 s each on 16 vCPUs (AMD EPYC, Intel Xeon).", "RPBE single point on a slab in our DFT code, with a search for lower electronic states, 2 runs (102 to 107 atoms): 32 to 37 s each on 16 vCPUs (AMD EPYC).", "rev-vdW-DF2 force constants of an adsorbate by finite differences in our DFT code (107 atoms): 410 s on 16 vCPUs (AMD EPYC)."]}